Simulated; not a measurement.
{"formula": "K2Pt(CN)4", "space_group": "Pccn", "property": "lattice thermal conductivity", "of": {"temperature_K": 300}, "method": {"name": "the phonons' Boltzmann equation with three-phonon, four-phonon and isotope scattering, and wave-like tunnelling between branches, on forces from r²SCAN", "program": "The DFT code, phono3py 4.13 and FourPhonon 1.3, with our own scripts for the force constants", "known_error": "In our tests near 300 K, some in PBEsol, crystals that were too anharmonic for this method or had imaginary modes came out at 0.3 to 4 times the measured value."}, "notes": ["An element's sites are numbered in the order in which the structure lists them.", "Wavevectors q are in the reciprocal axes of the conventional cell.", "The values leave out spin–orbit coupling.", "The remaining notes are on the crystal's structure and ground state.", "The gap in r²SCAN is typically 20 to 30% too narrow, by our tests.", "With spin–orbit coupling a gap in r²SCAN is usually too narrow, so it needn't be nearer the real one than the gap without."], "caution": "Some of these results are doubtful; see the notes after them.", "values": {"conductivity_W_per_m_K": null}, "structure": {"cell": {"a": 9.079, "b": 13.689, "c": 7.017}, "sites": [["K", "8e", 0.1446, 0.6025, 0.2033], ["Pt", "4c", 0.25, 0.25, 0.4122], ["C", "8e", 0.0403, 0.2098, 0.9174], ["C", "8e", 0.1958, 0.1102, 0.4065], ["N", "8e", 0.0827, 0.6862, 0.5754], ["N", "8e", 0.165, 0.0278, 0.3973]], "relaxed_in": "r²SCAN", "starting_structure": "a measured one from the Crystallography Open Database"}, "ground_state": {"method": "r²SCAN", "program": "dft", "energy_above_hull_meV_per_atom": 8, "magnetic_order": "none"}, "notes_on_the_results": {"notes": ["The conductivity isn't settled, since the calculation gives its phonons a mean width of 26.4% of their frequencies, counting none as over 100%, which is too wide for the method, whose limit is 8%. That width may be the method's error, since the crystal has stiff bonds, with phonons up to 2218 cm⁻¹, and where such bonds swing, as in a molecular ion, this method can overstate four-phonon scattering. Without four-phonon scattering, whose calculated rates are unsure once they are so high, the mean width would be 3.8%. The fitted force constants give no imaginary phonon.", "The solution itself came to 0.82 W/(m K), as a mean over directions. That and the figures below may be far off, and count as no values. In our tests, crystals that were too anharmonic mostly came out at 0.4 to 0.9 times their measured conductivities, but CuI at 4 times. The force constants were fitted to the forces in 36 randomly displaced supercells, with Born charges found by perturbation theory with r²SCAN.", "By direction, the solution came to 1.03 W/(m K) along a, 1.14 along b and 0.30 along c.", "The heat capacity is 1.58 MJ/(m³ K). In displacements as large as classical thermal motion's, the cubic forces are 16% of the harmonic ones. The strongest bonds set that figure, which says little of a loosely held atom. Over all the modes, most of which carry little heat, the phonons' widths are on average 26.4% of their frequencies, and would be 3.8% without four-phonon scattering. Four-phonon collisions make 62% of the scattering of those that carry the heat.", "Half of the heat is carried by phonons below 26 cm⁻¹, and nine tenths below 77, in a spectrum that reaches 2218 and whose widest gap runs from 525 to 2165. Half is carried by free paths of over 4.8 nm, in modes that hold 0.76% of the heat capacity. Half is carried by phonons that are faster than 1.4 km/s, and half by those that live longer than 3.4 ps. These medians follow whichever modes still carry the heat, so more scattering can raise them. Those figures are of the mean over directions. In the worst one, half of the heat is carried by modes that hold 0.15% of the heat capacity, and the carriers' velocities have a median component that way of 0.96 km/s, and their lifetimes a median of 6.3 ps. In the best, those are 0.27%, 1.4 km/s and 3.5 ps.", "By frequency, in steps of 20 cm⁻¹ from zero, the shares of the heat are 32, 48, 6, 4, 3 and 2%, with 4% above 120. By branch, counted from the lowest at each wavevector, the first 6 carry 18, 28, 13, 7, 11 and 2%, and the other 126 together 21%.", "These are the 8 modes with the largest shares of the heat on this mesh of 105 wavevectors, each with its number of equivalent wavevectors, its frequency, speed and lifetime, and their joint share: branch 3 at q = (0, 0, 1/7), ×2, 13 cm⁻¹, 1.9 km/s, 16 ps, 4.6%; branch 3 at q = (1/5, 0, 0), ×2, 29 cm⁻¹, 3.2 km/s, 4.6 ps, 4.2%; branch 5 at q = (0, 1/3, 1/7), ×4, 29 cm⁻¹, 2.7 km/s, 3.5 ps, 4.2%; branch 5 at q = (0, 1/3, 0), ×2, 28 cm⁻¹, 3.1 km/s, 3.9 ps, 4.1%; branch 2 at q = (0, 0, 1/7), ×2, 7 cm⁻¹, 0.98 km/s, 49 ps, 3.8%; branch 2 at q = (0, 1/3, 1/7), ×4, 16 cm⁻¹, 1.6 km/s, 8.8 ps, 3.6%; branch 2 at q = (1/5, 0, 0), ×2, 12 cm⁻¹, 1.7 km/s, 13 ps, 3.3%; branch 2 at q = (1/5, 1/3, 1/7), ×8, 21 cm⁻¹, 1.7 km/s, 4.0 ps, 3.3%. The modes nearest Γ also stand for the longer waves that the mesh misses, so their shares, and those of the lowest frequencies, depend on the mesh. The four-phonon rates are sampled at random, so the lifetime and share of a mode that is scattered mostly that way can be far off.", "It would be 50% higher without four-phonon scattering, the same with one isotope of each element, and the same by relaxation times, which treat every collision as resisting the flow. Tunnelling between modes gives 78% of it, or 0.64 W/(m K), which is left out of the shares of the heat above. Our own correction for the longest sound waves, which phono3py's mesh samples poorly, gives 4% of the conductivity. In grains of 100 nm, whose walls scatter every phonon, it is 0.80 W/(m K), or 98% as much. That includes 0.64 W/(m K) of tunnelling, which was calculated again with the walls' scattering added to the modes' widths. Of the heat in those grains, tunnelling aside, half is carried below 28 cm⁻¹ and nine tenths below 81, and the lowest three branches carry 56%. With tunnelling, the conductivity within such a grain is 1.01 W/(m K) along a, 1.12 along b and 0.28 along c. Tunnelling isn't calculated again for the mean values without four-phonon scattering and with one isotope of each element, but is held at 0.64 W/(m K).", "By the fitted force constants, the lowest optical mode at Γ is 28 cm⁻¹, with 33% of its kinetic energy on Pt, 29% on K, 25% on N (17% on N2) and 13% on C; and the lowest mode of the waves that double the cell, at q = (0, 1/2, 0), is 15 cm⁻¹, moving the atoms mostly along c, with 47% of its kinetic energy on Pt, 23% on K, 18% on N and 13% on C. Under 40 cm⁻¹ the fit can be off by tens of cm⁻¹, and can hide a weak instability. A mode can be low because its atoms are heavy, so these shares needn't show which atom is held most loosely.", "At 300 K its phonons are strongly damped. Heat then also shifts their frequencies, which is left out, and can change the value by a third or more. The widths and the four-phonon share may be too high, and the conductivity too low, since the crystal has stiff bonds, with phonons up to 2218 cm⁻¹, and where such bonds swing, as in a molecular ion, this method can overstate four-phonon scattering.", "In its harmonic spectrum, by frozen waves, a mode at Γ or on the zone's boundary is too soft, beside the calculation's noise, to be sure of its frequency or that it's real.", "The remaining notes are on the crystal's structure and ground state.", "The ground state's band edges weren't searched for again with spin–orbit coupling, so its gap with that may be too wide."]}, "run_times": {"this_property": ["Drawing of randomly displaced supercells: 3 s on 4 vCPUs (Intel Xeon).", "r²SCAN single point, 40 runs: from 9 s (132 atoms, 2 k-points) to 93 s (220 atoms, 2 k-points) on 16 vCPUs, summing to 17 min.", "r²SCAN DFPT permittivity and Born charges with their ground state (44 atoms, 16 k-points, 108-point k-mesh for the density and further k-points of its own for the field's response): 2.4 min on 16 vCPUs (AMD EPYC).", "phono3py and FourPhonon, phonon Boltzmann transport with three-phonon scattering and randomly sampled four-phonon processes, after a fit of force constants to given forces (44 atoms, 105 three-phonon q-points): 7.6 min on 16 vCPUs (AMD EPYC).", "Together these used 7.3 vCPU-hours."]}}